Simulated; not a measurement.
{"formula": "NpAgSb2", "space_group": "P4/nmm", "property": "plasma frequency and Fermi velocity", "method": {"name": "r²SCAN", "program": "The DFT code and BoltzTraP2 26.3.1", "known_error": "In our tests on 28 metals, its plasma frequencies missed the measured ones by 13% in the median and were mostly too high, most of all in the magnets Fe and FeSn, at 1.7 and 2.6 times the measured."}, "notes": ["BoltzTraP2 interpolated the bands from 5566 irreducible k-points. The sums over the Fermi surface are at 300 K, without spin–orbit coupling, averaged over magnetic domains. The plasma frequency is Drude's, unscreened. All electrons are taken to have one mean free path λ, which isn't calculated. Correlations that make electrons heavier are left out.", "In reality an actinide's 5f bands are much changed by spin–orbit coupling and by correlation, which are left out, so these figures are only a rough guide wherever those bands reach the Fermi level.", "These are the figures of the magnetic order that is given, and can change much with that order.", "The remaining notes are on the crystal's structure and ground state.", "A partly filled 5f shell has several states in r²SCAN, and a calculation can end in one that is up to 0.1 eV per atom above the lowest, with another gap and another ranking of the magnetic orders. In our tests, r²SCAN's volumes for metals with moments on uranium, plutonium or americium ran from 6% too small to 15% too large.", "The ground state's moments on neptunium are the spins alone, without the orbital moments that spin–orbit coupling brings. The real moments on neptunium, and their order, may be quite different, and in many such metals they vanish.", "DFT can miss strong correlation in the 5f bands of neptunium, so the real states at the Fermi level may be quite different.", "r²SCAN can give a metal moments that are too large, or that the real one lacks, and can choose the wrong order."], "caution": "The crystal's structure or ground state is in some doubt; see the notes after the results.", "values": {"plasma_frequency_eV": 2.93, "rms_fermi_velocity_1e5_m_per_s": 6.95, "resistivity_times_mean_free_path_1e-16_ohm_m2": 43.8, "lowest_plasma_frequency_eV": 0.76, "highest_plasma_frequency_eV": 3.54, "resistivity_times_mean_free_path_along_best_axis_1e-16_ohm_m2": 30.2, "resistivity_times_mean_free_path_along_worst_axis_1e-16_ohm_m2": 448}, "structure": {"origin_choice": 2, "cell": {"a": 4.346, "c": 10.728}, "sites": [["Np", "2c", 0.25, 0.25, 0.2655], ["Ag", "2a", 0.75, 0.25, 0], ["Sb", "2b", 0.75, 0.25, 0.5], ["Sb", "2c", 0.25, 0.25, 0.8226]], "relaxed_in": "r²SCAN", "starting_structure": "a calculated one from the Open Quantum Materials Database"}, "ground_state": {"method": "r²SCAN", "program": "dft", "energy_above_hull_meV_per_atom": 0, "magnetic_order": "antiferromagnetic", "kind_of_order_is_decided_in_this_method": false}, "notes_on_the_results": {"notes": ["The plasma frequency is 3.54 eV in the ab plane and 0.76 along c, with a root mean square of 2.93. On their own k-mesh, these sums have 0.17 states per eV and atom at the Fermi level.", "The resistivity times λ is 30.2 × 10⁻¹⁶ Ω m² in the ab plane and 448 along c, with a harmonic mean of 43.8.", "The remaining notes are on the crystal's structure and ground state.", "The magnetic order is undecided, since the lowest states are too close to rank with confidence.", "A distortion to a lower symmetry shifts atoms by up to 0.03 Å, which is averaged out in the structure that is given."]}, "run_times": {"this_property": ["r²SCAN single point with band energies, 16 runs (8 atoms, 432 k-points, spin-polarised): from 65 s (bands at 113 k-points) to 17 min (bands at 927 k-points) on 16 vCPUs, summing to 74 min.", "BoltzTraP2, band interpolation and Boltzmann transport, 4 runs (8 atoms): from 6 s (8 bands, 113 irreducible k-points) to 24 s (10 bands, 2,002 irreducible k-points) on 4 vCPUs (AMD EPYC), summing to 49 s.", "BoltzTraP2, band interpolation and Boltzmann transport (8 atoms, 10 bands, 5,566 irreducible k-points): 83 s on 32 vCPUs (Intel Xeon).", "Together these used 21 vCPU-hours."]}}